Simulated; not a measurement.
{"formula": "ScMoF6", "space_group": "Fm-3m", "property": "band gap and magnetic moments under pressure", "method": {"name": "r²SCAN+U (U = 2.7 eV on Mo), from cells of slightly less and more volume with the shape and atoms relaxed, at 0 K", "program": "dft", "known_error": "In our tests of r²SCAN on nine mostly stiff crystals without moments, the gap's dE/d ln V was on average 1.0 eV from the measured one and its dE/dP 7 meV per GPa, though a soft crystal's error per GPa can be many times that, and those tests say nothing of a magnet's slopes."}, "notes": ["The remaining notes are on the crystal's structure and ground state.", "The gap in r²SCAN+U may be too narrow, but a U on Mo or W can also open a gap in a crystal that is really a metal.", "r²SCAN+U can choose the wrong magnetic order, or give one to a crystal that really has none."], "caution": "Some of these results are doubtful; see the notes after them.", "structure": {"cell": {"a": 8.139}, "sites": [["Sc", "4a", 0, 0, 0], ["Mo", "4b", 0.5, 0.5, 0.5], ["F", "24e", 0.2471, 0, 0]], "relaxed_in": "r²SCAN+U (U = 2.7 eV on Mo)", "starting_structure": "a calculated one, made by putting other elements into a structure from the Materials Project or the Crystallography Open Database and relaxing it with the learned potential PET-OMat"}, "values": {"gap_slope_with_pressure_meV_per_GPa": -12.1, "gap_slope_with_log_volume_eV": 1.21, "least_direct_gap_slope_with_log_volume_eV": 0.92, "log_moment_slope_with_log_volume": 0.06, "hydrostatic_bulk_modulus_GPa": 101}, "ground_state": {"method": "r²SCAN+U", "program": "dft", "energy_above_hull_meV_per_atom": 6, "band_gap_eV": 4.15, "magnetic_order": "antiferromagnetic"}, "notes_on_the_results": {"notes": ["With 2% less and more volume (steps of 0.02 in ln V), and the shape and atoms relaxed, in the same magnetic order, the pressure changes by +2.10 and −1.92 GPa, which is a bulk modulus of 101 GPa.", "The r²SCAN+U gap changes by −26 meV when squeezed and by +22 meV when stretched, so dE/d ln V is 1.21 eV and dE/dP is −12.1 meV per GPa.", "The least direct gap changes by −20 meV when squeezed and by +16 meV when stretched, so its dE/d ln V is 0.92 eV and its dE/dP is −9.1 meV per GPa.", "The integral of the spin density's size, which is 0.38 μB per atom, changes by −0.11% when squeezed and by +0.12% when stretched, so d ln m/d ln V is 0.06.", "A slope of under 1 eV in the volume is within the method's error, so even its sign is unsure."]}, "run_times": {"this_property": ["r²SCAN+U relaxation in a fixed cell, 5 runs (16 atoms, 150 k-points, spin-polarised): from 11 s to 17 s (both of those: 2 steps) on 16 vCPUs (AMD EPYC), summing to 68 s.", "r²SCAN+U single point with band energies, 3 runs (16 atoms, 150 k-points, spin-polarised): from 9 s (bands at 16 k-points) to 11 s (bands at 15 k-points) on 16 vCPUs (AMD EPYC), summing to 31 s.", "Together these used 26 vCPU-minutes."]}}